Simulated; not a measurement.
{"formula": "Pr3ReO7", "space_group": "Cmcm", "property": "altermagnetism and spin splitting", "method": {"name": "r²SCAN", "program": "our DFT code", "known_error": "Its classing of a given order agreed with a second analysis for all 137 antiferromagnets in our tests, and r²SCAN overstated the largest splitting by 40% in the one metal that we set against photoemission (Yang et al., arXiv:2405.12575)."}, "notes": ["These values belong to the calculated collinear order, which may well not be the real one, and another order would have others.", "A mean splitting is over a k-mesh with points where symmetry allows no splitting, which in our tests made it typically 5% too low, and can hide most of a small one.", "The class leaves out the moments of the 4f electrons that are held in the core, and so holds only while those have no order of their own.", "The remaining notes are on the crystal's structure and ground state.", "Pr is calculated as trivalent, with its 4f electrons held in the core, so their moment and levels are left out. Its PAW file is pslibrary's, regenerated with an added f projector that was set by agreement with VASP.", "Pr's filled 4f level can really lie above the anions' bands, and narrow the gap greatly.", "The ground state's values with spin–orbit coupling are our DFT code's without it, plus the changes that VASP finds in r²SCAN, since our DFT code can't add it with our PAW files that hold 4f electrons in the core.", "The magnetic orders were compared without spin–orbit coupling, which is strong on Re, and can change which is lowest.", "r²SCAN can choose the wrong magnetic order, or give one to a crystal that really has none."], "caution": "Some of these results are doubtful; see the notes after them.", "structure": {"cell": {"a": 11.023, "b": 7.46, "c": 7.688}, "sites": [["Pr", "4a", 0, 0, 0], ["Pr", "8g", 0.2202, 0.3084, 0.25], ["Re", "4b", 0, 0.5, 0], ["O", "4c", 0, 0.4243, 0.25], ["O", "8g", 0.1307, 0.0259, 0.25], ["O", "16h", 0.1244, 0.3168, 0.5384]], "relaxed_in": "r²SCAN", "starting_structure": "a measured one from the Crystallography Open Database"}, "values": {"is_altermagnet_without_4f_moments": true, "largest_spin_moment_within_a_sphere_without_4f_moments_μB": 0.84, "wave_type": "d", "mean_splitting_in_the_top_1_eV_of_filled_states_eV": 0.006, "mean_splitting_in_the_bottom_1_eV_of_empty_states_eV": 0.004, "largest_splitting_in_those_filled_states_eV": 0.026, "is_clearly_below_other_sorts_of_order": false, "best_other_order_less_best_altermagnet_meV_per_magnetic_atom": -0.2}, "ground_state": {"method": "r²SCAN", "program": "our DFT code", "energy_above_hull_meV_per_atom": 44, "magnetic_order_without_4f_moments": "antiferromagnetic"}, "notes_on_the_results": {"notes": ["In the calculated order, spins are opposed in all of the Re–Re pairs at 3.84 Å. The real crystal's pattern can be another.", "It is an altermagnet, of d-wave type. No translation or inversion takes one spin's atoms to the other's, but a twofold rotation does. So the two spins' bands are split, with a sign that changes across two surfaces through Γ. Of the orders that were searched, the best that isn't an altermagnet lies within 1 meV per Re of it, which is too close to rank. That compares the best order of each sort on the structure and k-points of the search's rougher runs, and so leaves out what each gains by relaxing. An order that alternates from cell to cell is no altermagnet. For each of the 5 distinct ways to double the cell, the one that is most like this order was also run, with no atom moved from this order's own relaxed structure. The lowest of those, which alternates across the (110) planes, lies within 1 meV per Re of it, which is too close to rank. The energy that is given for the best other order counts the lowest of the doubled cells too.", "The splittings leave out spin–orbit coupling, and are between each band and the same band of the other spin at its k-point. The largest splitting found in the top 1 eV of the filled states is 0.026 eV, between −0.15 and −0.12 eV from the valence top, at a point near k = (0.12, 0.38, 0.25). Bands are paired in order of energy, which understates a splitting where they cross. Here k is in the reciprocal axes of the conventional cell. Spin–orbit coupling can quench or turn the moments of Re, so the real order is unsure.", "The remaining notes are on the crystal's structure and ground state.", "Without a U, the gap in r²SCAN of a compound with moments on an open d shell can be several times too narrow."]}, "run_times": {"this_property": ["Our DFT code, r²SCAN single point, 6 runs (spin-polarised): from 19 s (22 atoms, 64 k-points) to 62 s (44 atoms, 32 k-points) on 16 vCPUs (AMD EPYC), summing to 4.7 min."]}}